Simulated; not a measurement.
{"formula": "NpO2(SeO3)", "space_group": "P2_1/m", "property": "electric field gradients and quadrupole couplings", "method": {"name": "r²SCAN+rVV10", "program": "dft", "known_error": "In our tests on 74 crystals, none a known magnet or with a U, 83 quadrupole couplings lay typically 10% from the measured ones, but small ones can be far off, and in four salts with nearly degenerate d orbitals Fe's Mössbauer splittings were mostly 1.6 to 3 times too large."}, "notes": ["The gradients are for atoms at rest. Vzz is the tensor's principal value of largest size. A coupling is the size of eQVzz/h, for the isotope's tabulated quadrupole moment Q (Stone, IAEA, INDC(NDS)-0833, 2021). A site's number counts its element's sites in the structure's order.", "Spin–orbit coupling is left out, which can move the gradients at and beside Np. In our tests it moved some heavy elements' by next to nothing, and Bi's in Bi₂Se₃ by over half.", "The gradients are those of the magnetic state, whose order, uneven filling of the orbitals or slight distortion can give a site a gradient or an asymmetry that the structure's symmetry forbids. Where it makes a site's atoms differ, the largest is given. An NQR line leaves out the hyperfine field of that order, which would split it.", "The remaining notes are on the crystal's structure and ground state.", "A partly filled 5f shell has several states in r²SCAN, and a calculation can end in one that is up to 0.1 eV per atom above the lowest, with another gap and another ranking of the magnetic orders.", "The ground state's moments on neptunium are the spins alone, without the orbital moments that spin–orbit coupling brings. The real moments on neptunium, and their order, may be quite different, or they may vanish.", "r²SCAN puts the filled 5f levels of neptunium too high and the empty ones too low, so the real gap may be much wider than r²SCAN's, as it was by 1.5 to 2 eV in our tests of three dioxides.", "With spin–orbit coupling a gap in r²SCAN+rVV10 is usually too narrow, so it needn't be nearer the real one than the gap without.", "r²SCAN+rVV10 can choose the wrong magnetic order, or give one to a crystal that really has none."], "caution": "The crystal's structure or ground state is in some doubt; see the notes after the results.", "structure": {"cell": {"a": 4.201, "b": 9.259, "c": 5.26, "beta": 91.66}, "sites": [["Np", "2a", 0, 0, 0], ["Se", "2e", 0.4097, 0.25, 0.6718], ["O", "2e", 0.029, 0.25, 0.7792], ["O", "4f", -0.005, 0.596, 0.7136], ["O", "4f", 0.4902, 0.6036, 0.1428]], "relaxed_in": "r²SCAN+rVV10", "starting_structure": "a measured one from the Crystallography Open Database"}, "values": {"sites": {"Np": {"Vzz_1e21_V_per_m2": null}, "Se": {"Vzz_1e21_V_per_m2": -37.5, "asymmetry": 0.03}, "O1": {"Vzz_1e21_V_per_m2": 13.2, "asymmetry": 0.45, "Vzz_axis": "towards a neighbouring Se", "isotope": "17O", "quadrupole_coupling_size_MHz": 8.2, "highest_NQR_line_MHz": 2.37}, "O2": {"Vzz_1e21_V_per_m2": 1.5, "asymmetry": 0.26, "Vzz_axis": "towards a neighbouring Np", "isotope": "17O", "quadrupole_coupling_size_MHz": 0.931, "highest_NQR_line_MHz": 0.276}, "O3": {"Vzz_1e21_V_per_m2": 12.9, "asymmetry": 0.42, "Vzz_axis": "towards a neighbouring Se", "isotope": "17O", "quadrupole_coupling_size_MHz": 7.97, "highest_NQR_line_MHz": 2.32}}}, "ground_state": {"method": "r²SCAN+rVV10", "program": "dft", "energy_above_hull_meV_per_atom": 0, "magnetic_order": "antiferromagnetic", "kind_of_order_is_decided_in_this_method": false}, "notes_on_the_results": {"notes": ["In 10²¹ V/m², Vzz comes out as +93.0 (asymmetry 0.42) at Np. That isn't given as a value, since the f shell may be partly filled, and this calculation can't be relied on for which of its orbitals are filled.", "By Löwdin's projections, O1's p orbital along the axis of Vzz holds 1.39 electrons, and the two across it 1.75 each on average; O2's p orbital along the axis of Vzz holds 1.45 electrons, and the two across it 1.50 each on average; O3's p orbital along the axis of Vzz holds 1.39 electrons, and the two across it 1.74 each on average. These counts move charge from anions to cations, so they compare only between sites with like neighbours, and to about 0.03 electron. In our tests such counts followed large changes of a gradient, but not always those of about 10%.", "The remaining notes are on the crystal's structure and ground state.", "One compound that might be among its lowest competing phases, Np₃O₄(SeO₃)₃ (from the Materials Project, space group Pbca, with 152 atoms in its primitive cell), went uncalculated, so the energy above the hull may be too low.", "The magnetic order is undecided, since the lowest states are too close to rank with confidence.", "The gap depends on the order: in r²SCAN+rVV10 and on the same k-points, another state, with a net moment of 1.0 μB per formula unit, has a gap that is 0.10 eV narrower."]}, "run_times": {"this_property": ["r²SCAN+rVV10 single point with electric field gradients (28 atoms, 108 k-points, spin-polarised): 72 s on 16 vCPUs (AMD EPYC).", "r²SCAN+rVV10 single point (28 atoms, 108 k-points, spin-polarised): 91 s on 16 vCPUs (AMD EPYC).", "Together these used 43 vCPU-minutes."]}}